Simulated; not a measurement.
{"formula": "Sr3CaAu6Sn4", "space_group": "R-3m", "property": "plasma frequency and Fermi velocity", "method": {"name": "r²SCAN", "program": "The DFT code and BoltzTraP2 26.3.1", "known_error": "In our tests on 28 metals, its plasma frequencies missed the measured ones by 13% in the median and were mostly too high, most of all in the magnets Fe and FeSn, at 1.7 and 2.6 times the measured."}, "notes": ["BoltzTraP2 interpolated the bands from 1456 irreducible k-points. The sums over the Fermi surface are at 300 K, without spin–orbit coupling. The plasma frequency is Drude's, unscreened. All electrons are taken to have one mean free path λ, which isn't calculated. Correlations that make electrons heavier are left out."], "structure": {"cell": {"a": 4.891, "c": 49.95}, "sites": [["Sr", "3a", 0, 0, 0], ["Sr", "6c", 0, 0, 0.0792], ["Ca", "3b", 0, 0, 0.5], ["Au", "6c", 0, 0, 0.1439], ["Au", "6c", 0, 0, 0.2943], ["Au", "6c", 0, 0, 0.4382], ["Sn", "6c", 0, 0, 0.2047], ["Sn", "6c", 0, 0, 0.3771]], "relaxed_in": "r²SCAN", "starting_structure": "a calculated one, made by putting other elements into a structure from the Materials Project or the Crystallography Open Database and relaxing it with the learned potential PET-OMat"}, "values": {"plasma_frequency_eV": 3.34, "rms_fermi_velocity_1e5_m_per_s": 5.36, "resistivity_times_mean_free_path_1e-16_ohm_m2": 25.7, "lowest_plasma_frequency_eV": 2.52, "highest_plasma_frequency_eV": 3.68, "resistivity_times_mean_free_path_along_best_axis_1e-16_ohm_m2": 21.4, "resistivity_times_mean_free_path_along_worst_axis_1e-16_ohm_m2": 42.4}, "ground_state": {"method": "r²SCAN", "program": "dft", "energy_above_hull_meV_per_atom": 34, "magnetic_order": "none"}, "notes_on_the_results": {"notes": ["The plasma frequency is 3.68 eV in the ab plane and 2.52 along c, with a root mean square of 3.34. On their own k-mesh, these sums have 0.37 states per eV and atom at the Fermi level.", "The resistivity times λ is 21.4 × 10⁻¹⁶ Ω m² in the ab plane and 42.4 along c, with a harmonic mean of 25.7."]}, "run_times": {"this_property": ["r²SCAN single point with band energies, 10 runs (14 atoms, 128 k-points): from 15 s (bands at 72 k-points) to 2.9 min (bands at 320 k-points) on 16 vCPUs, summing to 11 min.", "BoltzTraP2, band interpolation and Boltzmann transport, 5 runs (14 atoms, 10 bands): from 5 s (30 irreducible k-points) to 21 s (1,456 irreducible k-points) on 4 vCPUs (AMD EPYC), summing to 47 s.", "Together these used 3.0 vCPU-hours."]}}